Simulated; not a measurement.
{"formula": "Ta3N5", "space_group": "Cmcm", "property": "a first look at the phonon spectrum and its stability", "method": {"name": "harmonic phonons in a learned potential, starting from the crystal as relaxed in r²SCAN", "program": "the learned potential PET-MAD", "settings": {"potential": "PET-MAD"}, "run_in": "PET-MAD", "by_quantity": ["standard entropy: PET-MAD, harmonic, on a structure that the potential relaxed and DFT didn't, at 298 K", "heat capacity: PET-MAD, harmonic, at constant volume, on a structure that the potential relaxed and DFT didn't, at 298 K", "highest phonon at Γ without LO–TO splitting: PET-MAD, harmonic, on a structure that the potential relaxed and DFT didn't"], "in_general": "The potential, and not DFT, relaxes the crystal. Force constants come from moving each atom in a supercell. A potential has no electric fields or spins, so the LO–TO splitting is missing. In PET-MAD, 14 of 217 non-magnetic crystals known at room temperature have imaginary modes, and nine in ten of the stable ones' entropies lie within 8% of measured ones (CRC Handbook; Robie and Hemingway, 1995). The potential gives the forces, and no DFT is run. Our own scripts relax the crystal, and find the force constants and frequencies at the calculated wavevectors. phonopy interpolates, and the scripts sum over its modes."}, "notes": ["Harmonic phonons in the learned potential PET-MAD, which learned r²SCAN, from moving each atom in a supercell at least 7 Å across. The potential itself relaxed the crystal, to 12.76 Å³ per atom, and every value here is for that structure, which DFT didn't relax. The potential has no electric fields, so a polar insulator's LO–TO splitting is missing, and the top of its spectrum may be too low.", "Dispersion: every mode's frequency in cm⁻¹ along three lines from Γ, in the reciprocal axes of the conventional cell, up to the wave that doubles the primitive cell. A point with * is interpolated. On a superlattice under 10 Å across, a low mode with * can be off by half or more, as one was in HfVGe."], "caution": "Some of these results are doubtful; see the notes after them.", "values": {"has_no_imaginary_phonon_by_a_learned_potential": true, "lowest_optical_phonon_at_Γ_(negative_if_imaginary)_by_a_learned_potential_in_cm⁻¹": 79, "highest_phonon_at_Γ_without_the_LO_shift_by_a_learned_potential_in_cm⁻¹": 859, "lowest_phonon_among_the_waves_that_double_the_cell_(negative_if_imaginary)_by_a_learned_potential_in_cm⁻¹": 50, "most_imaginary_phonon_(negative_or_0_if_there_is_none)_by_a_learned_potential_in_cm⁻¹": 0, "top_of_the_phonon_spectrum_by_a_learned_potential_in_cm⁻¹": 920, "mean_phonon_frequency_by_a_learned_potential_in_cm⁻¹": 392, "ratio_of_the_lowest_phonon_gap's_upper_edge_to_its_lower_(1_if_there_is_no_gap)_by_a_learned_potential": 1, "zero-point_energy_by_a_learned_potential_in_meV_per_atom": 72.9, "vibrational_entropy_at_298_K_by_a_learned_potential_in_J/(K·mol_of_atoms)": 19.4, "harmonic_heat_capacity_at_298_K_by_a_learned_potential_in_J/(K·mol_of_atoms)": 18.1}, "structure": {"cell": {"a": 3.873, "b": 10.261, "c": 10.296}, "sites": [["Ta", "4c", 0, 0.1968, 0.25], ["Ta", "8f", 0, 0.1333, 0.56], ["N", "4c", 0, 0.763, 0.25], ["N", "8f", 0, 0.047, 0.1188], ["N", "8f", 0, 0.3079, 0.0741]], "relaxed_in": "r²SCAN", "starting_structure": "a measured one from the Crystallography Open Database"}, "notes_on_the_results": {"notes": ["Stability: no mode is imaginary at the wavevectors that were calculated. Between them the interpolation dips to 11i cm⁻¹ in a few modes, which is probably its own error.", "At Γ the optical modes are at 79, 81, 89, 105, 106, 106, 108, 113, 146, 159, 160, 176, 187, 196, 226, 239, 246, 273, 279, 293, 325, 340, 392, 393, 448, 463, 491, 517, 519, 521, 522, 546, 559, 565, 580, 615, 616, 678, 680, 690, 730, 755, 842, 858 and 859 cm⁻¹. The whole spectrum's top is 920 cm⁻¹.", "On the zone's boundary, where a wave doubles the cell, the lowest mode at each point is 50 cm⁻¹ at q = (0, 0, 1/2), 52 cm⁻¹ at q = (1, 0, 0) ≡ (0, 1, 0), 67 cm⁻¹ at q = (1, 0, 1/2) ≡ (0, 1, 1/2), 79 cm⁻¹ at q = (1/2, 1/2, 0) and 92 cm⁻¹ at q = (1/2, 1/2, 1/2). The softest has 91% of its kinetic energy on Ta, and moves the atoms mostly along a. Ta moves furthest. Here q is in the reciprocal axes of the conventional cell. After ≡ comes the shortest equivalent wavevector.", "The spectrum has no gap wider than 6 cm⁻¹.", "The mean frequency is 392 cm⁻¹. By element it is 163 for Ta and 529 for N. At 298 K the root-mean-square displacement along one axis, averaged over all directions, is 0.061 Å for Ta and 0.076 Å for N. No displacement here counts as a value, and each may be far off, since they rest on the longest waves, which the interpolation makes too soft.", "The zero-point energy is 72.9 meV per atom, and the vibrational free energy, with it, is 45 meV per atom at 298 K, −40 at 600 K and −208 at 1000 K. At 298 K the entropy is 19.4 and the heat capacity at constant volume 18.1 J/(K·mol of atoms), which is 73% of 3R. These leave out anharmonicity, thermal expansion and any part of the electrons or spins.", "Along (ζ, 0, 0), ζ = 0: 0 (×3), 79, 81, 89, 105, 106, 106, 108, 113, 146, 159, 160, 176, 187, 196, 226, 239, 246, 273, 279, 293, 325, 340, 392, 393, 448, 463, 491, 517, 519, 521, 522, 546, 559, 565, 580, 615, 616, 678, 680, 690, 730, 755, 842, 858, 859; ζ = 1/2*: 80, 92, 99, 103, 110, 113, 115, 121, 150, 167, 174, 192, 196, 198, 215, 231, 247, 249, 251, 271, 273, 280, 303, 353, 374, 402, 409, 419, 420, 451, 461, 467, 474, 495, 538, 581, 593, 609, 675, 694, 734, 749, 797, 831, 846, 866, 888, 891; ζ = 1: 52, 83, 84, 84, 89, 91, 98, 102, 106, 108, 110, 134, 163, 171, 178, 204, 211, 212, 233, 238, 238, 283, 334, 361, 367, 398, 447, 455, 466, 476, 503, 522, 526, 539, 567, 572, 589, 593, 624, 661, 674, 679, 680, 729, 785, 808, 886, 920.", "Along (0, ζ, 0), ζ = 0: as above; ζ = 1/2*: 28, 50, 61, 80, 83, 96, 103, 103, 105, 110, 120, 125, 161, 167, 180, 188, 198, 218, 242, 248, 252, 279, 318, 345, 386, 394, 443, 445, 465, 490, 500, 522, 524, 530, 547, 566, 576, 582, 616, 625, 676, 678, 680, 732, 771, 835, 866, 893; ζ = 1: 52, 83, 84, 84, 89, 91, 98, 102, 106, 108, 110, 134, 163, 171, 178, 204, 211, 212, 233, 238, 238, 283, 334, 361, 367, 398, 447, 455, 466, 476, 503, 522, 526, 539, 567, 572, 589, 593, 624, 661, 674, 679, 680, 729, 785, 808, 886, 920.", "Along (0, 0, ζ), ζ = 0: as above; ζ = 1/4*: 26, 28, 51, 67, 78, 90, 102, 108, 110, 113, 120, 138, 139, 166, 167, 199, 206, 210, 247, 256, 272, 274, 307, 322, 391, 392, 441, 454, 467, 491, 501, 513, 520, 523, 557, 565, 572, 587, 614, 628, 652, 688, 701, 726, 766, 842, 856, 859; ζ = 1/2: 50 (×2), 55 (×2), 96 (×2), 96 (×2), 112 (×2), 123 (×2), 146 (×2), 187 (×2), 207 (×2), 261 (×2), 267 (×2), 316 (×2), 391 (×2), 473 (×2), 475 (×2), 515 (×2), 520 (×2), 568 (×2), 607 (×2), 621 (×2), 661 (×2), 717 (×2), 811 (×2), 853 (×2)."], "on_the_method": {"caveats": ["Stability: no mode is imaginary at the wavevectors that were calculated. Between them the interpolation dips to 11i cm⁻¹ in a few modes, which is probably its own error."]}}, "run_times": {"this_calculation": ["The learned potential PET-MAD, relaxation, and finite-displacement phonons in a supercell (128 atoms, 96 displacements): 32 s on 4 vCPUs (AMD EPYC).", "phonopy, phonon spectrum and thermal properties from given force constants (16 atoms): 2 s on 4 vCPUs (Intel Xeon).", "phonopy, phonon dispersion from given force constants (16 atoms): 1 s on 4 vCPUs (Intel Xeon).", "Together these used 2.3 vCPU-minutes."]}}